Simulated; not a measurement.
{"formula": "ZnTa2O6", "space_group": "P4_2/mnm", "property": "point defect", "of": {"defect": "interstitial H"}, "method": {"name": "DD-RSH-CAM supercell at one k-point, with the atoms held where r²SCAN left them after a search in PBEsol, and corrected for its size", "program": "VASP 6.6.1, with our DFT code for the band gap and the permittivities, and pydefect 0.10.1 for the correction", "known_error": "This sort of defect wasn't checked systematically, but donors' levels deeper than 0.1 eV were 0.4 eV from measured ones on average, and anion vacancies' 0.2 eV."}, "notes": ["Charges from +1 to −1 were calculated, in a supercell of 72 atoms whose images lie 9.5 Å apart. There, at one mean-value k-point, away from Γ, VASP relaxed twelve defect structures with PBEsol, and then, with r²SCAN, the best at each charge that the defect held. A relaxation stops, often at its first step in the second functional, once it is predicted to gain under 4 meV more in the first or 8 meV in the second, and that gain is counted. One that runs out of steps may have up to 50 meV left. The size correction (after Kumagai and Oba) uses a static permittivity of 38 to 40 by axis.", "Only its likeliest places were calculated, so a lower one may have been missed. Only the nearest neighbours are listed, so longer bonds may be left out.", "The remaining notes are on the crystal's structure and ground state.", "In a wide-gap oxide of Ti, V, Nb, Ta, Mo or W, the gap in r²SCAN is typically 0 to 15% below the measured edge of absorption, by our tests."], "caution": "Some of these results are doubtful; see the notes after them.", "structure": {"cell": {"a": 4.739, "c": 9.188}, "sites": [["Zn", "2a", 0, 0, 0], ["Ta", "4e", 0, 0, 0.332], ["O", "4f", 0.3109, 0.3109, 0], ["O", "8j", 0.2957, 0.2957, 0.323]], "relaxed_in": "r²SCAN", "starting_structure": "a calculated one from the Materials Cloud three-dimensional crystals database, as copied in the data set Massive Atomic Diversity"}, "values": {"host_band_gap_eV": 5.46, "stable_charges": null, "transition_levels": [{"charges": "+1/-1", "above_valence_band_eV": null, "below_conduction_band_eV": null}]}, "ground_state": {"method": "r²SCAN", "program": "our DFT code", "energy_above_hull_meV_per_atom": 7, "magnetic_order": "none"}, "notes_on_the_results": {"notes": ["VASP then ran DD-RSH-CAM on four of the defect's structures and on the perfect cell, with the atoms held. Those are the states that were stable in r²SCAN or might become so, and the hybrid hasn't tested any other charge. The valence-band top is the perfect cell's highest level, moved by r²SCAN's step from its k-point to the true top, and the gap of 5.5 eV is DD-RSH-CAM's by our DFT code. These values leave out spin–orbit coupling, which narrows the ground state's gap by 0.02 eV. DD-RSH-CAM's share of exact exchange falls from 100% at short range to 20% at long range, which is the inverse of the crystal's electronic permittivity, and is half way between at 0.3 Å. Where a band edge is made of d levels whose shell isn't full, DD-RSH-CAM's gap can be far too wide: by 1 to 3 eV in the monoxides from MnO to NiO (Liu et al., 2020, J. Phys.: Condens. Matter 32, 015502). In our tests it is 0.7 eV too wide in TiO₂, whose shell is empty, and in LiCoO₂, whose cobalt has no moment, it is 6.5 eV where HSE06 gives 4.2.", "The study in r²SCAN has these doubts. An electron traps itself beside it by 0.40 eV, and in the perfect crystal by 0.41 eV, so the defect hardly binds it, and the energy and levels at a charge of 0 aren't counted. The hybrid ran only on its structures, so a level beside a charge of 0 isn't settled here either.", "As the Fermi level rises through the gap, the defect's charge seems to go from +1 to −1. (+1/−1) isn't settled, and came out 4.96 eV above the valence-band top and 0.50 eV below the conduction-band bottom. It takes more than one electron at once, but there the charge 0 lies 0.05 eV higher, so near that a negative U isn't shown.", "Counting from the valence-band top, the study from r²SCAN's energies, in HSE06's gap of 4.5 eV, has (+1/0) at 4.07 eV; (0/−1) unsettled at 4.18 eV. That puts (+1/0) 0.40 eV below HSE06's conduction-band bottom. That study's energy at a charge of 0 isn't plain r²SCAN's, whose self-interaction tends to spread a carrier. The trapped electron's energy is taken from its orbital, as calculated in the same structure without that carrier. Not all of that study's levels are settled.", "At a charge of +1, it has 1 O at 0.99 Å. At a charge of −1, it has 2 Ta at 1.78 Å and 4 O at 1.96 to 2.06 Å.", "With self-interaction taken out, the study in r²SCAN traps an electron 0.40 eV from the conduction-band bottom, at a charge of 0. Methods can differ by half an eV or more on such a carrier, even on one structure.", "The remaining notes are on the crystal's structure and ground state.", "The crystal lies 7 meV per atom above another structure of this formula, a measured one (COD 2002311) in space group Pbcn."]}, "run_times": {"this_property": ["Our DFT code, r²SCAN DFPT permittivity and Born charges with their ground state (18 atoms, 75 k-points, further k-points of its own for the field's response): 8 s on 16 vCPUs (AMD EPYC).", "Our DFT code, RPA@r²SCAN dielectric matrix at one q-point with its ground state (18 atoms, 4 k-points, 861 empty bands, 150 eV screening cutoff): 20 s on 16 vCPUs (AMD EPYC).", "Our DFT code, DD-RSH-CAM single point (18 atoms, 32 k-points): 27 s on 16 vCPUs (AMD EPYC).", "Our DFT code, DD-RSH-CAM's screened stand-in single point with band energies (18 atoms, 32 k-points, bands at 1 k-point): 44 s on 16 vCPUs (AMD EPYC).", "Our DFT code, r²SCAN single point (18 atoms, 75 k-points): 10 s on 4 vCPUs (AMD EPYC).", "Our DFT code, HSE06 single point with band energies (18 atoms, 32 k-points, bands at 1 k-point): 25 s on 16 vCPUs (AMD EPYC).", "Our DFT code, r²SCAN single point with band energies (18 atoms, 108 k-points, bands at 4 k-points): 9 s on 4 vCPUs (AMD EPYC).", "Our DFT code, r²SCAN DFPT Γ-point phonons, permittivity and Born charges with their ground state (18 atoms, 75 k-points, further k-points of its own for the field's response): 22 s on 16 vCPUs (AMD EPYC).", "pydefect, finite-size charge corrections, 20 runs: 2 to 6 s each on 4 vCPUs (AMD EPYC), summing to 59 s.", "Its runs, timed or not, include those on the perfect crystal, and the semilocal search for the defect's structures."]}}